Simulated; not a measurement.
{"formula": "Cs5Au4Br", "space_group": "Immm", "property": "refractive index and optical absorption", "method": {"name": "r²SCAN by independent particles, moved to HSE06's gap, without excitons, local fields, phonons or spin–orbit coupling", "program": "dft", "known_error": "In our tests on 54 crystals with direct gaps over 1.2 eV, it missed the refractive index measured below the gap by 3% on average, while Abbe numbers were about a quarter too high, and absorption near the edge was often only half the measured."}, "notes": ["The onsets share the error of HSE06's gap. In our tests on 150 semiconductors to which it gave 1 to 4 eV, HSE06 missed the measured gap by 0.3 eV on average, and was up to about 1 eV too narrow in ionic ones.", "Coordinates of k are in the reciprocal axes of the conventional cell.", "The remaining notes are on the crystal's structure and ground state.", "In an intermetallic compound, boride, carbide or silicide of a transition metal, the gap in r²SCAN can be too wide as well as too narrow."], "values": {"refractive_index_at_long_wavelengths": 1.99, "electronic_permittivity": 3.95, "refractive_index_at_589_nm": 2.15, "refractive_index_at_589_nm_by_polarisation": {"along a": 2.15, "along b": 2.15, "along c": 2.14}, "birefringence_at_long_wavelengths": 0.006, "birefringence_at_589_nm": 0.011, "abbe_number": 6.6, "onset_of_direct_absorption_at_1_per_μm_eV": 2.83, "onset_above_band_gap_eV": 0.02, "onset_of_direct_absorption_at_10_per_μm_eV": 3.08, "direct_absorption_at_589_nm_per_μm": 0, "efficiency_of_an_ideal_solar_cell_0.5_μm_thick_by_direct_absorption_percent": 6.5}, "structure": {"cell": {"a": 5.145, "b": 7.282, "c": 25.798}, "sites": [["Cs", "2a", 0, 0, 0], ["Cs", "4i", 0, 0, 0.2001], ["Cs", "4i", 0, 0, 0.4001], ["Au", "4j", 0.5, 0, 0.1003], ["Au", "4j", 0.5, 0, 0.2996], ["Br", "2d", 0.5, 0, 0.5]], "relaxed_in": "r²SCAN", "starting_structure": "a calculated one from the Alexandria database"}, "ground_state": {"method": "r²SCAN", "program": "dft", "energy_above_hull_meV_per_atom": 53, "magnetic_order": "none"}, "notes_on_the_results": {"notes": ["Every transition is moved up by 0.16 eV, which makes the least direct gap 2.83 eV, as in HSE06. The band gap in HSE06 is 2.81 eV, and without phonons nothing is absorbed between the two.", "The transition across r²SCAN's least direct gap, at the zone-boundary point k = (0.5, 0.5, 0), is allowed: its Kane energy 2|p|²/m is 2.34 eV, as a mean over polarisations (5.0 along a, 2.0 along b and 0.00 along c).", "The polarisations' onsets lie close together: their spread, from where one reaches 1 per μm to where all do, is 0.02 eV.", "Up to 10 eV, the mean ε₂, smoothed by 0.1 eV, has peaks of 5.7 at 5.0 eV and 1.6 at 8.1 eV.", "Sunlight (AM1.5G) offers 3.0 mA/cm² above the band gap of 2.81 eV, of which a film 500 nm thick on a mirror, with no reflection at its front, absorbs 2.8. With only the radiative loss of a perfect absorber with that gap, a film's efficiency would be 6.5%."]}, "run_times": {"this_property": ["HSE06 single point with band energies (10 atoms, 25 k-points, bands at 7 k-points): 14 s on 16 vCPUs (AMD EPYC).", "r²SCAN single point with independent-particle optics (10 atoms, 40 k-points, 20-point k-mesh for the optics, 143 bands, k·p interpolation between the k-points): 91 s on 4 vCPUs (Intel Xeon).", "r²SCAN single point with independent-particle optics (10 atoms, 40 k-points, 1 k-point for the optics, 30 empty bands): 28 s on 4 vCPUs (Intel Xeon).", "Together these used 12 vCPU-minutes."]}}